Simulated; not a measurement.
{"formula": "MgHg3Te4", "space_group": "P-43m", "property": "Raman spectrum", "method": {"name": "harmonic modes at Γ, from force constants by displacements in r²SCAN+rVV10, and Born charges and Raman tensors by perturbation theory in r²SCAN, with Placzek's formula for a powder's areas at 532 nm and 300 K, off resonance", "program": "The DFT code, with our own scripts for the modes, their symmetries and their areas", "known_error": "In our tests on 40 insulators, half of 110 measured Raman lines were met within 1.4%, and nine in ten within 7%."}, "notes": ["Strongest means of largest area. Widths aren't calculated, and a narrow line may stand taller.", "Only a few kinds of bond are examined in naming a mode's motion, so it may also stretch others.", "The values leave out spin–orbit coupling.", "The remaining notes are on the crystal's structure and ground state.", "The ground state's two gaps alone don't show whether spin–orbit coupling has inverted the bands.", "With spin–orbit coupling a gap in r²SCAN+rVV10 is usually too narrow, unless the bands are inverted, so it needn't be nearer the real one than the gap without."], "caution": "Some of these results are doubtful; see the notes after them.", "structure": {"cell": {"a": 6.504}, "sites": [["Mg", "1a", 0, 0, 0], ["Hg", "3c", 0, 0.5, 0.5], ["Te", "4e", 0.2473, 0.2473, 0.2473]], "relaxed_in": "r²SCAN+rVV10", "starting_structure": "a calculated one, made by putting other elements into a structure from the Materials Project or the Crystallography Open Database and relaxing it with the learned potential PET-OMat"}, "values": {"lines_allowed_by_symmetry": 6, "strongest_line_cm-1": null, "strongest_line_percent_of_area": null, "strongest_line_efficiency_1e-9_per_cm_per_sr": null, "total_efficiency_1e-9_per_cm_per_sr": null, "lines": [{"frequency_cm-1": 27, "symmetry": "T2", "area_percent_of_strongest": null, "kinetic_energy_and_motion": "Hg 52%, Te 40%"}, {"frequency_cm-1": 100, "symmetry": "T2", "area_percent_of_strongest": null, "kinetic_energy_and_motion": "Hg 66%, Te 32%; stretches Hg–Te"}, {"frequency_cm-1": 120, "symmetry": "T2", "area_percent_of_strongest": null, "kinetic_energy_and_motion": "Te 71%, Hg 28%; stretches Hg–Te"}, {"frequency_cm-1": 127, "symmetry": "A1", "area_percent_of_strongest": null, "kinetic_energy_and_motion": "Te 100%"}, {"frequency_cm-1": 129, "symmetry": "E", "area_percent_of_strongest": null, "kinetic_energy_and_motion": "Te 100%; stretches Hg–Te"}, {"frequency_cm-1": 249, "symmetry": "T2", "area_percent_of_strongest": null, "kinetic_energy_and_motion": "Mg 88%; stretches Mg–Te"}], "optical_modes_by_where_symmetry_allows_them": {"Raman": "A1 + E", "Raman and infrared": "4T2", "neither Raman nor infrared": "2T1"}, "mean_electronic_permittivity": 10.69}, "ground_state": {"method": "r²SCAN+rVV10", "program": "dft", "energy_above_hull_meV_per_atom": 13, "magnetic_order": "none"}, "notes_on_the_results": {"notes": ["In r²SCAN+rVV10 the least direct gap is only 0.37 eV, under our limit of 0.7 eV, below which a response of third order depends strongly on the gap, and may not be converged. So the lines' areas are unsettled, and nothing that rests on them counts as a value.", "Its lines under 50 cm⁻¹ aren't counted among the strongest, in the shares or in the efficiencies. They lie close to the laser's own line, and their areas go nearly as the inverse square of an unsure frequency. As calculated, and in percent of the strongest line above 50 cm⁻¹, the area is 1252 at 27 cm⁻¹.", "By the unsettled areas, the line of largest area above 50 cm⁻¹, at 100 cm⁻¹ and of symmetry T2, has an efficiency of 2951 × 10⁻⁹ per cm and steradian, and 65% of the area of all the transverse lines above 50 cm⁻¹. Together, they have 4571 × 10⁻⁹ per cm and steradian.", "With a least direct gap of only 0.37 eV in r²SCAN+rVV10, the Raman strengths are rough, and in our test a gap of 1.2 eV gave ZnO the wrong strongest line. They grow fast as a gap narrows, so any error in the gap shows in them, and a laser of 2.33 eV that is near the real gap, or above it, gives other strengths, by resonance.", "The lowest frequency is too near zero to tell whether the crystal would distort, since for such a vibration a real one under 20 cm⁻¹ can't be told from an imaginary one.", "Polar modes are given at their transverse frequencies, with only the Raman area that is scattered within about 15 cm⁻¹ of those. Their longitudinal and oblique waves scatter at other frequencies, up to 256 cm⁻¹, and are left out of the lines, the total and the shares.", "A separate calculation of its harmonic spectrum, by frozen waves, found no imaginary mode at its own wavevectors.", "The remaining notes are on the crystal's structure and ground state.", "In r²SCAN+rVV10, a gap as narrow as this crystal's is often half the real one, or less."]}, "run_times": {"this_property": ["r²SCAN+rVV10 finite-difference Γ-point phonons with their ground state (8 atoms, 128 k-points): 2.8 min on 4 vCPUs (Intel Xeon Platinum 8488C).", "r²SCAN DFPT permittivity and Born charges with their ground state (8 atoms, 128 k-points, further k-points of its own for the field's response): 3.0 min on 4 vCPUs (Intel Xeon Platinum 8488C).", "r²SCAN DFPT Raman tensors and χ⁽²⁾ with their ground state (8 atoms, 4×4×4 k-mesh, 9×9×9 k-mesh for the density and further k-points of its own for the field's response): 8.9 min on 16 vCPUs (AMD EPYC).", "Together these used 2.8 vCPU-hours."]}}